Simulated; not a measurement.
{"formula": "ScAl3C3", "space_group": "P6_3/mmc", "property": "lattice thermal conductivity", "of": {"temperature_K": 300}, "method": {"name": "harmonic phonons by finite displacements in r²SCAN", "program": "Our DFT code for the forces and phonopy 4.13 for the interpolation, with our own scripts for the force constants and sums", "known_error": "In our tests of r²SCAN, 11 of 136 crystals with a measured structure had an imaginary mode, and in 7 crystals whose lowest mode was at 20i to 73i cm⁻¹, VASP's lay within 9 cm⁻¹ of it."}, "notes": ["The remaining notes are on the crystal's structure and ground state.", "In an intermetallic compound, boride, carbide or silicide of a transition metal, the gap in r²SCAN can be too wide as well as too narrow."], "caution": "Some of these results are doubtful; see the notes after them.", "values": {"conductivity_W_per_m_K": null}, "structure": {"cell": {"a": 3.346, "c": 16.722}, "sites": [["Sc", "2a", 0, 0, 0], ["Al", "2c", "1/3", "2/3", 0.25], ["Al", "4f", "1/3", "2/3", 0.6295], ["C", "2d", "1/3", "2/3", 0.75], ["C", "4f", "1/3", "2/3", 0.0869]], "relaxed_in": "r²SCAN", "starting_structure": "a calculated one from the Materials Project"}, "ground_state": {"method": "r²SCAN", "program": "our DFT code", "energy_above_hull_meV_per_atom": 0, "magnetic_order": "none"}, "notes_on_the_results": {"notes": ["No conductivity was calculated, since the Boltzmann equation needs every phonon to be real.", "There are imaginary modes at 2 of the 4 wavevectors that were calculated. The lowest calculated mode is 88i cm⁻¹ at M. It has 84% of its kinetic energy on Al and 12% on C, and moves the atoms mostly along c. Al moves furthest. So the crystal would distort at 0 K, unless zero-point motion prevents it. Heat can make such a structure stable, which harmonic phonons can't show.", "The remaining notes are on the crystal's structure and ground state.", "The crystal's relaxation began in space group P6_3mc with 14 atoms in the primitive cell, and ended within 0.03 Å of the higher symmetry of space group P6_3/mmc."]}, "run_times": {"this_property": ["Our DFT code, r²SCAN single point (14 atoms, 576 k-points): 19 s on 4 vCPUs (AMD EPYC).", "Our DFT code, r²SCAN single point, 29 runs: from 16 s (14 atoms, 576 k-points) to 48 s (28 atoms, 288 k-points) on 16 vCPUs (AMD EPYC), summing to 15 min.", "Our DFT code, r²SCAN DFPT permittivity and Born charges with their ground state (14 atoms, 128 k-points, 363-point k-mesh for the density and further k-points of its own for the field's response): 30 s on 16 vCPUs (AMD EPYC).", "phonopy, phonon spectrum and thermal properties from given force constants (14 atoms): 3 s on 4 vCPUs (AMD EPYC).", "phonopy, phonon density of states from given force constants (14 atoms): 2 s on 4 vCPUs (AMD EPYC).", "Together these used 4.2 vCPU-hours."]}}